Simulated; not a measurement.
{"formula": "C13H13NOSe", "space_group": "P-1", "property": "refractive index and optical absorption", "method": {"name": "r²SCAN+rVV10 by independent particles, moved to HSE06's gap, without excitons, local fields, phonons or spin–orbit coupling", "program": "dft", "known_error": "In our tests on three crystals of molecules or rare-gas atoms the refractive index was 6 to 9% too high, partly because their relaxed cells are denser than the measured ones."}, "notes": ["Local fields, which are strong in a molecule or a molecular ion, would lower the index most along its bonds, and can halve the birefringence, though they hardly changed a carbonate's.", "The onsets rest on HSE06's gap, which is too narrow in such crystals, and leave out excitons, which lower a real edge and so take back much of that error, or reverse it. In our two tests, that gap lay 0.3 and 0.4 eV above the measured edge of absorption.", "The remaining notes are on the crystal's structure and ground state.", "In a crystal of molecules, the gap in r²SCAN+rVV10 was typically 35 to 45% narrower than by G₀W₀ in our tests."], "structure": {"cell": {"a": 7.025, "b": 8.114, "c": 11.087, "alpha": 109.77, "beta": 95.26, "gamma": 107}, "sites": [["C", "2i", 0.0557, 0.291, 0.3476], ["C", "2i", 0.07, 0.7732, 0.4722], ["C", "2i", 0.1035, 0.7477, 0.5889], ["C", "2i", 0.1233, 0.2394, 0.5823], ["C", "2i", 0.1566, 0.2082, 0.707], ["C", "2i", 0.1654, 0.1756, 0.9525], ["C", "2i", 0.2153, 0.3637, 0.9467], ["C", "2i", 0.249, 0.3038, 0.4013], ["C", "2i", 0.2619, 0.5502, 0.82], ["C", "2i", 0.2649, 0.5245, 0.0586], ["C", "2i", 0.2825, 0.2774, 0.518], ["C", "2i", 0.3124, 0.7112, 0.9293], ["C", "2i", 0.3133, 0.7039, 0.0535], ["H", "2i", 0.0027, 0.0956, 0.9131], ["H", "2i", 0.0173, 0.1106, 0.7138], ["H", "2i", 0.0312, 0.3113, 0.2566], ["H", "2i", 0.1945, 0.8072, 0.4234], ["H", "2i", 0.2035, 0.19, 0.0537], ["H", "2i", 0.2557, 0.7618, 0.6315], ["H", "2i", 0.2505, 0.0967, 0.8947], ["H", "2i", 0.2793, 0.1515, 0.711], ["H", "2i", 0.258, 0.5502, 0.7225], ["H", "2i", 0.3024, 0.6394, 0.239], ["H", "2i", 0.3536, 0.8432, 0.917], ["H", "2i", 0.3725, 0.3326, 0.3511], ["H", "2i", 0.4327, 0.285, 0.5593], ["O", "2i", 0.2669, 0.5088, 0.1757], ["N", "2i", 0.212, 0.3812, 0.828], ["Se", "2i", 0.3736, 0.9107, 0.2097]], "relaxed_in": "r²SCAN+rVV10", "starting_structure": "a measured one from the Crystallography Open Database"}, "values": {"refractive_index_at_long_wavelengths": 1.9, "electronic_permittivity": 3.62, "refractive_index_at_589_nm": 2.0, "refractive_index_at_589_nm_by_polarisation": {"at 6° from a": 1.79, "at 28° from b": 1.97, "at 46° from c": 2.23}, "birefringence_at_long_wavelengths": 0.308, "birefringence_at_589_nm": 0.44, "abbe_number": 9.5, "onset_of_direct_absorption_at_1_per_μm_eV": 3.28, "onset_above_band_gap_eV": 0.08, "onset_of_direct_absorption_at_10_per_μm_eV": 3.34, "direct_absorption_at_589_nm_per_μm": 0, "efficiency_of_an_ideal_solar_cell_0.5_μm_thick_by_direct_absorption_percent": 2.4}, "ground_state": {"method": "r²SCAN+rVV10", "program": "dft", "energy_above_hull_meV_per_atom": 172, "magnetic_order": "none"}, "notes_on_the_results": {"notes": ["Every transition is moved up by 0.63 eV, which makes the least direct gap 3.20 eV, as in HSE06. That is also its band gap, to within 0.02 eV.", "The transition across r²SCAN+rVV10's least direct gap, at Γ, is forbidden or nearly so: its Kane energy 2|p|²/m is under 0.01 eV. The first transition at that point whose mean Kane energy is 1 eV or more lies 0.10 eV higher.", "Some polarisation reaches 1 per μm at 3.26 eV, and at 3.59 eV all of them do, a spread of 0.33 eV. The first polarisation lies at 55° from c and the last at 12° from a, 81° apart.", "Up to 10 eV, the mean ε₂, smoothed by 0.1 eV, has 5 peaks, of which the lowest in energy and the most prominent are 6.3 at 3.5 eV, 1.8 at 4.6 eV, 4.8 at 5.9 eV and 2.5 at 7.4 eV.", "Sunlight (AM1.5G) offers 1.1 mA/cm² above the band gap of 3.19 eV, of which a film 500 nm thick on a mirror, with no reflection at its front, absorbs 0.9. With only the radiative loss of a perfect absorber with that gap, a film's efficiency would be 2.4%."]}, "run_times": {"this_property": ["HSE06 single point with band energies (58 atoms, 18 k-points, bands at 7 k-points): 29 s on 32 vCPUs (Intel Xeon).", "r²SCAN+rVV10 single point with independent-particle optics (58 atoms, 36 k-points, 229 bands, k·p interpolation between the k-points): 68 s on 16 vCPUs (Intel Xeon).", "r²SCAN+rVV10 single point with independent-particle optics (58 atoms, 36 k-points, 1 k-point for the optics, 81 empty bands): 25 s on 16 vCPUs (AMD EPYC).", "Together these used 40 vCPU-minutes."]}}